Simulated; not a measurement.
{"formula": "Na2AgInBr6", "space_group": "R3", "property": "spin–orbit splittings at the band edges", "method": {"name": "r²SCAN with spin–orbit coupling", "program": "dft", "known_error": "In our tests on 11 semiconductors with no atom heavier than tellurium, r²SCAN's split-off energies were typically 5% under the measured ones (in Carrier and Wei, arXiv:cond-mat/0403409), while its gaps are usually too narrow, and its spin splittings have had only one test against measurement (Sakano et al., arXiv:1205.3005)."}, "notes": ["The bands, and so the gap, were made self-consistent with spin–orbit coupling, with no atom moved.", "Coordinates of k are in the reciprocal axes of the conventional cell.", "The remaining notes are on the crystal's structure and ground state.", "r²SCAN+rVV10 puts Cu's and Ag's filled d levels too high, so such a compound's gap is typically 1 to 2 eV too narrow, and can close."], "structure": {"cell": {"a": 7.16, "c": 19.015}, "sites": [["Na", "3a", 0, 0, 0], ["Na", "3a", 0, 0, 0.4907], ["Ag", "3a", 0, 0, 0.1964], ["In", "3a", 0, 0, 0.688], ["Br", "9b", 0.0037, 0.3745, 0.4323], ["Br", "9b", 0.0403, 0.6825, 0.2674]], "relaxed_in": "r²SCAN+rVV10", "starting_structure": "a calculated one from the Alexandria database"}, "values": {"r²SCAN_gap_without_the_coupling_eV": 1.9, "r²SCAN_gap_with_the_coupling_eV": 1.88, "valence_top_at": "near k = (0, 0, 0.25)", "conduction_bottom_at": "Γ", "valence_spin_splitting_meV": 23, "conduction_spin_splitting_meV": 0, "conduction_spin_splitting_coefficient_α_eV_Å": "under 0.05"}, "ground_state": {"method": "r²SCAN+rVV10", "program": "dft", "energy_above_hull_meV_per_atom": 23, "magnetic_order": "none"}, "notes_on_the_results": {"notes": ["Without the coupling, neither edge is a threefold level that lies clear of the other bands, so no split-off energy is given.", "Spins at the valence edge: the band's two branches lie 23 meV apart. The edge lies 0.083 Å⁻¹ from Γ, where time reversal makes them meet, and 18 meV higher than the band there. The mean of the two branches is higher at the edge too, and without the coupling the edge already lies 0.07 Å⁻¹ from Γ. So it has been moved by something besides the splitting, and no linear coefficient describes it. Close to Γ the band's branches part by 2αk, with α of 0.39 eV Å along [0 0 1] and next to nothing across it, which doesn't count as the edge's.", "Spins at the conduction edge: the band's two branches lie within 1 meV of each other. Near Γ they have no splitting that is linear in k, or one with a coefficient under 0.05 eV Å. The fit gives about 0.039, which is too small to be resolved here."]}, "run_times": {"this_property": ["r²SCAN single point, 2 runs (10 atoms): 13 s (50 k-points) and 24 s (162 k-points) on 4 vCPUs (Intel Xeon).", "r²SCAN single point with band energies, 3 runs (10 atoms, 50 k-points): from 16 s (bands at 21 k-points) to 28 s (bands at 40 k-points) on 4 vCPUs (Intel Xeon), summing to 63 s.", "r²SCAN+SOC single point with band energies (10 atoms, 50 k-points, with a search for the band edges over many further k-points): 43 s on 16 vCPUs (Intel Xeon).", "Together these used 18 vCPU-minutes."]}}